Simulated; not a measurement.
{"formula": "Ba12FeSi3S20", "space_group": "Pm", "property": "phonon spectrum", "method": {"name": "harmonic phonons by finite displacements in r²SCAN+rVV10", "program": "The DFT code for the forces and phonopy 4.13 for the interpolation, with our own scripts for the force constants and sums", "known_error": "In our tests of r²SCAN on magnetic insulators, mostly with a U, the highest optical frequency at Γ, without any longitudinal shift, was typically 1% from the measured one and at worst 35% (17 crystals), and the entropy, which lacks the spins' part, up to 22% too low (4)."}, "notes": ["The force constants are from frozen waves at 8 distinct wavevectors, on a superlattice that is at least 17 Å across.", "The LO–TO splitting is from Born charges and ε∞ found by perturbation theory with PBEsol+U, on the crystal as relaxed in PBEsol+U, with a U of 3.5 eV on Fe, so the longitudinal modes and the highest frequency are less sure than the rest.", "The optical frequencies at Γ are without the shift of the longitudinal modes.", "The sums over the modes are given whether or not the crystal survives to each temperature, and leave out anharmonicity, thermal expansion and the spins' part.", "An instability between the calculated wavevectors could be missed, as could a weak one to a uniform strain.", "The Debye temperature is that of a Debye spectrum with the same mean frequency, and can lie far from the usual one, which rests on the sound waves.", "The dispersion's lines are in the reciprocal axes of the conventional cell, and run from Γ up to the wave that doubles the primitive cell. A point with * is interpolated, which is least sure for the lowest branches, and can make a real mode imaginary. At ζ = 0 the longitudinal modes have their shift for that direction. Only the lowest and the highest modes are listed, and … stands for the rest.", "Wavevectors q are in the reciprocal axes of the conventional cell.", "The remaining notes are on the crystal's structure and ground state.", "Without a U, the gap in r²SCAN+rVV10 of a compound with moments on an open d shell can be several times too narrow.", "r²SCAN+rVV10 can choose the wrong magnetic order, or give one to a crystal that really has none."], "values": {"has_imaginary_modes": false, "highest_frequency_cm-1": 570, "optical_frequencies_at_gamma_cm-1": [48, 50, 53, 55, 57, 60, 61, 64, 66, 67, 68, 70, 71, 72, 73, 74, 75, 75, 77, 77, 79, 79, 81, 82, 84, 85, 91, 92, 97, 97, 99, 102, 108, 111, 116, 116, 118, 118, 123, 125, 128, 128, 131, 132, 133, 135, 137, 137, 138, 141, 141, 143, 144, 145, 146, 146, 149, 154, 154, 157, 160, 160, 164, 169, 169, 173, 174, 179, 183, 190, 194, 196, 196, 200, 201, 204, 208, 213, 214, 218, 251, 254, 256, 256, 257, 260, 261, 263, 267, 327, 370, 394, 404, 417, 422, 424, 517, 527, 535, 538, 545, 546, 546, 551, 562], "highest_longitudinal_frequency_at_gamma_cm-1": 568, "frequencies_at_zone_boundary_cm-1": {"q = (0, 0, 1/2)": [30, 31, 31, 32, 52, 54, 56, 56, 62, 62, 63, 64, 65, 67, 69, 70, 70, 72, 73, 75, 75, 76, 77, 78, 79, 79, 82, 85, 89, 92, 93, 95, 95, 98, 108, 110, 114, 116, 116, 121, 121, 123, 123, 124, 131, 131, 133, 133, 134, 136, 138, 141, 141, 142, 142, 144, 146, 148, 150, 151, 152, 156, 160, 161, 162, 165, 166, 168, 170, 174, 185, 185, 193, 193, 195, 198, 202, 202, 205, 211, 212, 215, 221, 252, 256, 256, 257, 259, 260, 262, 263, 266, 330, 372, 393, 404, 418, 422, 425, 522, 532, 534, 540, 546, 546, 547, 551, 562], "q = (0, 1/2, 0)": [38, 39, 40, 40, 51, 52, 55, 57, 60, 65, 67, 68, 68, 70, 70, 71, 72, 74, 74, 75, 76, 78, 81, 82, 83, 84, 86, 86, 86, 89, 90, 95, 96, 98, 102, 106, 113, 113, 117, 120, 121, 121, 125, 128, 129, 130, 132, 134, 135, 135, 137, 138, 141, 142, 142, 143, 147, 147, 152, 153, 154, 156, 157, 158, 161, 162, 168, 173, 175, 179, 188, 190, 192, 193, 197, 199, 200, 202, 204, 208, 212, 213, 216, 252, 254, 256, 258, 259, 260, 262, 264, 264, 327, 369, 391, 416, 418, 423, 424, 516, 528, 530, 535, 542, 545, 558, 566, 569], "q = (1/2, 0, 0)": [40, 41, 44, 45, 56, 58, 58, 60, 60, 64, 64, 65, 65, 68, 70, 70, 71, 72, 74, 76, 76, 78, 78, 79, 80, 82, 83, 85, 91, 94, 96, 97, 98, 100, 104, 105, 114, 114, 115, 117, 118, 120, 122, 123, 127, 129, 129, 132, 133, 134, 135, 139, 141, 142, 143, 147, 147, 149, 149, 152, 152, 155, 158, 159, 159, 173, 173, 175, 179, 179, 179, 183, 194, 195, 198, 199, 201, 204, 207, 208, 210, 213, 215, 251, 255, 256, 258, 260, 261, 261, 262, 264, 328, 369, 395, 404, 417, 423, 424, 517, 528, 529, 537, 544, 550, 551, 559, 563], "q = (0, 1/2, 1/2)": [43, 44, 45, 45, 48, 51, 51, 54, 63, 64, 64, 66, 69, 69, 70, 70, 72, 75, 75, 77, 78, 79, 81, 81, 84, 85, 88, 88, 90, 91, 92, 94, 96, 97, 99, 100, 112, 113, 114, 119, 120, 123, 126, 127, 128, 129, 132, 133, 134, 135, 136, 137, 140, 140, 146, 147, 150, 151, 151, 153, 153, 156, 157, 159, 162, 163, 164, 168, 174, 176, 184, 189, 190, 194, 197, 198, 201, 205, 205, 210, 213, 214, 217, 253, 254, 256, 258, 259, 260, 261, 263, 264, 328, 370, 388, 414, 418, 423, 424, 521, 527, 529, 535, 542, 545, 558, 561, 568], "q = (1/2, 0, 1/2)": [44, 47, 48, 48, 54, 55, 56, 57, 61, 61, 62, 64, 66, 68, 69, 70, 71, 73, 75, 76, 78, 79, 79, 81, 82, 84, 84, 86, 91, 93, 94, 96, 96, 98, 104, 105, 111, 115, 117, 118, 120, 120, 123, 124, 126, 127, 131, 132, 133, 134, 134, 139, 140, 141, 143, 147, 147, 149, 150, 151, 151, 155, 158, 161, 163, 164, 172, 173, 174, 178, 183, 185, 192, 193, 199, 200, 202, 205, 206, 207, 211, 213, 215, 251, 254, 257, 260, 261, 261, 261, 262, 262, 328, 369, 394, 404, 418, 423, 424, 521, 526, 530, 537, 544, 551, 551, 556, 563], "q = (1/2, 1/2, 0)": [47, 48, 48, 50, 52, 53, 57, 58, 59, 60, 63, 64, 65, 66, 71, 72, 75, 77, 77, 78, 79, 80, 80, 82, 84, 85, 87, 92, 92, 95, 97, 98, 99, 102, 104, 105, 110, 111, 116, 117, 119, 122, 124, 127, 127, 128, 129, 131, 131, 134, 134, 136, 139, 140, 141, 145, 145, 147, 149, 150, 154, 156, 157, 159, 159, 164, 169, 172, 177, 181, 183, 190, 194, 196, 197, 197, 201, 202, 207, 209, 209, 211, 215, 253, 255, 256, 256, 257, 258, 260, 264, 266, 328, 369, 390, 411, 418, 423, 424, 516, 529, 529, 532, 540, 548, 556, 563, 570], "q = (1/2, 1/2, 1/2)": [50, 50, 51, 53, 54, 54, 55, 56, 60, 61, 62, 63, 65, 66, 67, 68, 74, 76, 77, 77, 80, 82, 82, 84, 86, 89, 89, 91, 92, 93, 95, 96, 102, 102, 103, 104, 112, 114, 117, 118, 121, 121, 123, 125, 125, 125, 130, 131, 132, 134, 135, 136, 138, 139, 142, 143, 146, 147, 149, 151, 154, 157, 158, 158, 160, 161, 167, 173, 174, 180, 184, 189, 191, 191, 200, 202, 204, 205, 206, 207, 209, 211, 212, 253, 255, 255, 256, 257, 260, 261, 264, 265, 328, 369, 389, 411, 418, 423, 424, 520, 526, 529, 532, 541, 549, 556, 561, 569]}, "dispersion_cm-1": {"(ζ, 0, 0)": {"ζ = 0": [0, 0, 0, 48, 50, 53, 55, 57, 60, 61, 64, 66, 67, 68, 70, 71, 72, "…", 545, 546, 551, 556, 562], "ζ = 1/4*": [22, 23, 39, 50, 52, 55, 57, 57, 59, 61, 65, 65, 66, 68, 68, "…", 545, 549, 551, 558, 563], "ζ = 1/2": [40, 41, 44, 45, 55, 58, 58, 60, 60, 64, 64, 65, 65, 68, 70, "…", 544, 550, 551, 559, 563]}, "(0, ζ, 0)": {"ζ = 0": [0, 0, 0, 48, 50, 53, 55, 57, 60, 61, 64, 66, 67, 68, 70, 71, 72, "…", 545, 546, 550, 560, 568], "ζ = 1/4*": [20, 21, 40, 49, 50, 54, 56, 57, 58, 59, 62, 66, 67, 69, 70, "…", 543, 545, 554, 563, 569], "ζ = 1/2": [39, 39, 40, 40, 51, 52, 55, 57, 60, 65, 67, 68, 68, 70, 70, "…", 542, 545, 558, 566, 569]}, "(0, 0, ζ)": {"ζ = 0": [0, 0, 0, 48, 50, 53, 55, 57, 60, 61, 65, 66, 67, 68, 70, 71, 72, "…", 546, 546, 548, 551, 562], "ζ = 1/4*": [16, 16, 29, 42, 44, 53, 57, 59, 60, 61, 65, 66, 68, 69, 70, "…", 546, 546, 548, 551, 562], "ζ = 1/2": [30, 31, 31, 32, 52, 54, 56, 56, 62, 62, 63, 64, 65, 67, 69, 70, 70, "…", 546, 546, 547, 551, 562]}}, "density_of_states": {"bin_width_cm-1": 40, "percent_of_modes": [1, 20, 16, 22, 11, 7, 8, 0, 1, 2, 4, 0, 1, 6, 1]}, "mean_frequency_cm-1": 186, "mean_frequency_by_element_cm-1": {"Ba": 85, "Fe": 230, "Si": 408, "S": 210}, "debye_temperature_of_the_mean_frequency_K": 356, "widest_gap_cm-1": 91, "branch_groups": [{"branches": 83, "range_cm-1": [0, 223], "kinetic_energy_percent": {"S": 52, "Ba": 43}}, {"branches": 9, "range_cm-1": [251, 267], "kinetic_energy_percent": {"S": 82, "Si": 16}}, {"branches": 1, "range_cm-1": [327, 330], "kinetic_energy_percent": {"S": 83, "Fe": 16}}, {"branches": 1, "range_cm-1": [369, 372], "kinetic_energy_percent": {"S": 65, "Fe": 35}}, {"branches": 1, "range_cm-1": [388, 396], "kinetic_energy_percent": {"S": 73, "Fe": 26}}, {"branches": 4, "range_cm-1": [404, 425], "kinetic_energy_percent": {"S": 90}}, {"branches": 9, "range_cm-1": [516, 570], "kinetic_energy_percent": {"Si": 62, "S": 38}}], "zero_point_energy_meV_per_atom": 34.5, "vibrational_free_energy_meV_per_atom": {"50 K": 34, "100 K": 29, "200 K": 8, "298 K": -23, "600 K": -160, "1000 K": -401}, "vibrational_entropy_J_per_K_mol_atoms": {"50 K": 4.7, "100 K": 13.1, "200 K": 26.0, "298 K": 34.7, "600 K": 51.3, "1000 K": 63.8}, "isochoric_heat_capacity_J_per_K_mol_atoms": {"50 K": 8.5, "100 K": 15.7, "200 K": 20.9, "298 K": 22.8, "600 K": 24.3, "1000 K": 24.7}, "isochoric_specific_heat_at_298_K_J_per_g_K": 0.338, "mean_on_site_force_constant_N_per_m": {"Ba": 68, "Fe": 226, "Si": 328, "S": 110}, "rms_displacement_along_one_axis_at_298_K_Å": {"Ba": 0.106, "Fe": 0.094, "Si": 0.089, "S": 0.112}, "rms_displacement_along_one_axis_at_0_K_Å": {"Ba": 0.041, "Fe": 0.044, "Si": 0.047, "S": 0.057}, "rms_displacement_by_axis_at_298_K_Å": {"Ba": {"a": 0.112, "b": 0.1, "c": 0.106}, "Fe": {"a": 0.094, "b": 0.086, "c": 0.1}, "Si": {"a": 0.089, "b": 0.085, "c": 0.092}, "S": {"a": 0.114, "b": 0.109, "c": 0.112}}}, "structure": {"cell": {"a": 8.536, "b": 9.531, "c": 11.88, "beta": 91.11}, "sites": [["Ba", "1a", 0, 0, 0], ["Ba", "1a", 0.2923, 0, 0.4903], ["Ba", "1b", 0.4936, 0.5, 0.4511], ["Ba", "1b", 0.7765, 0.5, 0.9513], ["Ba", "2c", 0.3134, 0.273, 0.792], ["Ba", "2c", 0.4733, 0.2294, 0.1582], ["Ba", "2c", 0.8011, 0.2374, 0.6514], ["Ba", "2c", 0.9656, 0.2696, 0.2947], ["Fe", "1a", 0.7049, 0, 0.3831], ["Si", "1a", 0.5808, 0, 0.8753], ["Si", "1b", 0.0811, 0.5, 0.5718], ["Si", "1b", 0.1962, 0.5, 0.0706], ["S", "1a", 0.0641, 0, 0.7252], ["S", "1a", 0.2095, 0, 0.2382], ["S", "1a", 0.3691, 0, 0.9643], ["S", "1a", 0.5362, 0, 0.6989], ["S", "1a", 0.7581, 0, 0.2007], ["S", "1a", 0.9223, 0, 0.4865], ["S", "1b", 0.0383, 0.5, 0.748], ["S", "1b", 0.2398, 0.5, 0.2472], ["S", "1b", 0.406, 0.5, 0.9804], ["S", "1b", 0.5672, 0.5, 0.71], ["S", "1b", 0.7101, 0.5, 0.2058], ["S", "1b", 0.8693, 0.5, 0.4785], ["S", "2c", 0.0756, 0.3143, 0.0275], ["S", "2c", 0.2007, 0.3142, 0.5308], ["S", "2c", 0.5799, 0.1952, 0.4217], ["S", "2c", 0.7019, 0.1852, 0.918]], "relaxed_in": "r²SCAN+rVV10", "starting_structure": "a calculated one from the Materials Project"}, "ground_state": {"method": "r²SCAN+rVV10", "program": "dft", "energy_above_hull_meV_per_atom": 4, "magnetic_order": "antiferromagnetic"}, "notes_on_the_results": {"notes": ["The zone's boundary is listed only where a wave doubles the cell. The softest mode there has 71% of its kinetic energy on Ba and 23% on S, and moves the atoms mostly along a.", "The forces are those of its calculated antiferromagnetic order at 0 K."]}, "run_times": {"this_property": ["r²SCAN+rVV10 single point, 535 runs (spin-polarised): from 63 s (72 atoms, 32 k-points) to 16 min (144 atoms, 16 k-points) on 16 vCPUs, summing to 52 h.", "r²SCAN+rVV10 single point, 2 runs (144 atoms, 16 k-points, spin-polarised): 3.4 min each on 32 vCPUs (Intel Xeon).", "PBEsol+U single point, 5 runs (72 atoms, spin-polarised): from 45 s (6 k-points) to 3.5 min (24 k-points) on 16 vCPUs (Intel Xeon), summing to 7.6 min.", "PBEsol+U search for the lowest filling of the orbitals (72 atoms, 2 k-points, spin-polarised, light settings): 2.4 min on 4 vCPUs (Intel Xeon).", "PBEsol+U relaxation (72 atoms, 12 k-points, spin-polarised, 16 steps): 3.6 min on 16 vCPUs (AMD EPYC).", "PBEsol+U single point with band energies, 2 runs (72 atoms, 24 k-points, spin-polarised): 3.0 min (bands at 39 k-points) and 11 min (bands at 35 k-points) on 16 vCPUs.", "PBEsol+U DFPT permittivity and Born charges with their ground state (72 atoms, 12 k-points, further k-points of its own for the field's response, spin-polarised): 29 min on 16 vCPUs (Intel Xeon).", "phonopy, phonon spectrum and thermal properties from given force constants (36 atoms): 7 s on 4 vCPUs (AMD EPYC).", "phonopy, phonon density of states from given force constants (36 atoms): 2 s on 4 vCPUs (AMD EPYC).", "phonopy, phonon dispersion from given force constants (36 atoms): 2 s on 4 vCPUs (AMD EPYC).", "Together these used 850 vCPU-hours."]}}